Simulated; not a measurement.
{"formula": "Tl2PdI2Cl2", "space_group": "Pmm2", "property": "Bader charges", "method": {"name": "r²SCAN+rVV10, with Bader's analysis of the density", "program": "our DFT code", "known_error": "In our tests on over 100 crystals, our DFT code's and VASP's mean charges of an element differed by 0.01 e in the median, and by about 0.3 e at most, in perchlorates, where our DFT code's match a calculation with all the electrons."}, "notes": ["A Bader charge is not an oxidation state: in a salt it's usually smaller, and in an alloy it also counts how the atoms share the space.", "Our own script averages the atoms' charges, and gives any maximum of the density on a bond between two like atoms of a non-metal or metalloid to those atoms.", "The values leave out spin–orbit coupling.", "The remaining notes are on the crystal's structure and ground state.", "With spin–orbit coupling a gap in r²SCAN+rVV10 is usually too narrow, so it needn't be nearer the real one than the gap without."], "caution": "The crystal's structure or ground state is in some doubt; see the notes after the results.", "structure": {"cell": {"a": 4.273, "b": 7.538, "c": 7.471}, "sites": [["Tl", "1a", 0, 0, 0], ["Tl", "1b", 0, 0.5, 0.4179], ["Pd", "1c", 0.5, 0, 0.4571], ["I", "2h", 0.5, 0.2429, 0.7015], ["Cl", "2h", 0.5, 0.2225, 0.2338]], "relaxed_in": "r²SCAN+rVV10", "starting_structure": "a calculated one from the Open Quantum Materials Database"}, "values": {"mean_charges_e": {"Tl": 0.69, "Pd": 0.38, "I": -0.3, "Cl": -0.59}, "mean_basin_volumes_Å3": {"Tl": 31.0, "Pd": 22.9, "I": 42.1, "Cl": 29.2}}, "ground_state": {"method": "r²SCAN+rVV10", "program": "our DFT code", "energy_above_hull_meV_per_atom": 60, "magnetic_order": "none"}, "notes_on_the_results": {"notes": ["The basins leave out 5% of the cell, where the density is under 0.001 electrons per bohr³.", "The remaining notes are on the crystal's structure and ground state.", "In our tests on compounds of Rh, Ir, Pd, Pt or Au with oxygen or a halogen, so narrow a gap in r²SCAN+rVV10 was typically 45 to 65% narrower than HSE06's, which may itself be too wide."]}, "run_times": {"this_property": ["Our DFT code, r²SCAN+rVV10 single point with Bader charges (7 atoms, 160 k-points): 48 s on 4 vCPUs (Intel Xeon)."]}}